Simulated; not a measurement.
{"material": "Tb on InAs(110)", "family": "semiconductors under one contact", "design": {"semiconductor": "InAs", "face": "(110)", "contact": "Tb"}, "name": "Tb on InAs(110)", "semiconductor": "InAs", "semiconductor_face": "(110)", "contact": "Tb", "contact_structure": "hcp", "contact_space_group": "P6_3/mmc", "spin": "none, so any magnetic order is left out", "terminating_element": null, "segregated_element": null, "method": "Periodic cells of alternating semiconductor and contact, each with two interfaces and its own orientation of the contact, which takes the strain. The learned potential PET-MAD chose each cell's endings and arrangement. Our DFT code then relaxed all but the semiconductor's middle in r²SCAN (PAW, 480 eV). A barrier joins r²SCAN's Fermi level to the bulk's HSE06 band edges through the electrostatic potential in that middle, with spin–orbit coupling in the valence edge. It and the interface energy are means of the cell's two interfaces. The interface energy is against the bulk semiconductor and the strained contact, whose strain energy is the learned potential's, at the chemical potentials given, and against the pure element for any added atoms. A relaxation has settled once its forces are under 0.12 eV/Å and the next step promises under 0.03 eV, or once they are under 0.35 eV/Å and two steps have gained under 0.03 eV.", "check_against_measurements": {"summary": "The calculated electron barriers were compared with 84 published values, for cleanly laid metals and a few silicides on 16 semiconductors, and their difference between two semiconductors under one contact was 0.42 eV off (root mean square), or 0.38 eV without two partly finished cases. Diamond, SiC, GaN and ZnO were then set aside, as their barriers had been 0.6 to 1.2 eV off in separate checks of changing the contact, and on the other eleven it was 0.30 eV off, against 0.58 eV for predicting none, with barriers that were 0.16 eV too low on average, and nearly 0.4 eV on ZnS, ZnTe and CdTe. The difference between two contacts on one III–V crystal was worse than predicting none, and so was that between two nitrides or other such compounds on Si or Ge. On Ge, counting a later comparison, six of the seven contacts that were calculated under 0.35 eV measure 0.49 to 0.60. The ordered alloys, InAs, GaSb, AlSb, AlP, BP, BAs, BeTe, CdSe, the polar faces of CdS, compound contacts on any of these but Si and Ge, hole barriers, interface energies and the effect of changing the face are unchecked.", "properties": {"electron barrier": {"bar": "missed, with an error in a change of 0.42 eV, against a bar of 0.40 and 1.50 for predicting no change, once two partly finished cases are counted", "least_change_taken_as_resolved": "0.45 eV"}}, "failed": {"a barrier's change between two contacts on one III–V crystal": "an error in a change of 0.22 eV, against a bar of 0.40 and 0.17 for predicting no change", "a barrier's change between two nitrides or other such compounds on Si or Ge": "an error in a change of 0.36 eV, against a bar of 0.40 and 0.26 for predicting no change"}}, "known_limit": "Where our DFT code holds a lanthanide's 4f shell in the core, it uses pslibrary's PAW files with an added f projector. That projector was set by agreement with VASP, so a repeat in VASP isn't wholly independent.", "notes": ["arsenic's chemical potential is against its layers as r²SCAN relaxed them, which lie much further apart than in grey arsenic", "the 4f electrons of Tb are held in the core, as for a trivalent atom", "every interface is clean and at 0 K; the search lets the outer 3 to 4 Å of each crystal mix, which for a reactive metal can take up most or all of the contact, as that may be only 11 Å thick", "the search is short and can miss the lowest arrangement, and the barriers have no image lowering or band bending", "the k-mesh is shifted to leave out the zone's centre, so states at a band's very edge aren't sampled; a negative barrier means that the Fermi level lies in the band, and its size is rough", "VASP supplied the band edges' small steps from the k-mesh to the true extrema, and the spin–orbit shift", "the learned potential was given Y in place of Tb"], "caution": "Some of these results are doubtful; see the notes after them.", "electron_barrier_eV": -0.58, "hole_barrier_eV": 0.83, "hse06_band_gap_eV": 0.25, "interface_energy_J_per_m2": -3.41, "values_are": "means over the cells", "cells_without_a_result": 0, "barrier_standard_error_eV": 0.13, "barrier_standard_error_is": "from the difference between a cell's two interfaces", "chemical_potentials_against_the_elements_eV": {"In": -0.39, "As": -0.39, "Tb": 0.0}, "cells": [{"contact_face": "(10-10)", "contact_strains_percent": [2.4, -6.0], "area_angstrom2": 79.1, "formula": "As41In37Tb35", "electron_barrier_eV": -0.79, "hole_barrier_eV": 1.04, "interface_energy_J_per_m2": -3.35, "depth_of_the_deepest_atom_whose_bonding_differs_from_the_bulks_angstrom": 4.2, "k_mesh": [4, 4, 1], "largest_force_eV_per_angstrom": 0.115, "relaxation_settled": true, "thickest_mixed_layer_angstrom": 8.0, "contact_atoms": 35, "contact_atoms_over_3.6_angstrom_from_the_semiconductors": 1, "structure_from_the_learned_potential": {"lattice_angstrom": [[4.319, 6.108, 0.0], [-8.638, 6.108, 0.0], [1.805, -0.141, 41.072]], "species": ["As", "Tb", "Tb", "As", "Tb", "In", "Tb", "Tb", "Tb", "In", "As", "As", "Tb", "Tb", "Tb", "In", "In", "Tb", "Tb", "In", "As", "As", "As", "Tb", "In", "As", "In", "As", "In", "In", "As", "As", "As", "In", "As", "In", "In", "In", "As", "In", "As", "In", "As", "In", "As", "In", "As", "In", "As", "In", "As", "In", "As", "In", "As", "In", "As", "In", "As", "In", "As", "In", "As", "In", "As", "In", "As", "In", "As", "In", "As", "In", "As", "As", "In", "In", "As", "As", "In", "Tb", "In", "As", "Tb", "Tb", "In", "In", "Tb", "As", "As", "Tb", "Tb", "As", "Tb", "Tb", "In", "As", "Tb", "As", "Tb", "As", "Tb", "Tb", "Tb", "Tb", "Tb", "Tb", "Tb", "Tb", "Tb", "Tb", "Tb", "Tb", "Tb"], "cartesian_positions_angstrom": [[2.398, 5.513, -20.108], [-0.32, 1.654, -19.073], [-5.651, 3.986, -18.876], [-2.616, 3.793, -18.797], [-2.875, 6.713, -18.351], [-6.023, 6.961, -18.438], [-5.518, 10.284, -17.502], [0.5, 7.756, -17.065], [-0.688, 3.854, -16.492], [-2.799, 9.045, -16.356], [-1.038, 0.858, -16.552], [1.727, 3.407, -15.106], [-7.13, 6.587, -15.426], [-1.771, 6.599, -14.58], [1.933, 6.178, -14.298], [-2.879, 3.498, -14.238], [-1.363, 10.009, -14.1], [-4.506, 9.183, -13.681], [0.086, 3.339, -12.656], [-4.18, 12.038, -12.284], [-6.395, 7.674, -12.01], [-2.374, 7.908, -12.056], [-2.157, 1.781, -11.966], [-4.326, 5.805, -12.058], [-0.115, 6.371, -11.914], [-4.277, 10.806, -9.855], [2.258, 3.093, -9.73], [0.012, 4.634, -9.823], [-2.199, 9.178, -9.668], [-2.182, 3.085, -9.591], [-4.341, 4.549, -9.616], [-6.481, 7.666, -7.594], [-2.179, 7.606, -7.576], [-4.284, 12.197, -7.562], [2.188, 7.586, -7.547], [-0.004, 6.112, -7.532], [-4.344, 6.117, -7.499], [-2.16, 9.162, -5.399], [-4.319, 4.581, -5.399], [-6.478, 9.162, -5.399], [-4.319, 10.689, -5.399], [-2.16, 3.054, -5.399], [0.0, 4.581, -5.399], [-4.319, 6.108, -3.239], [-2.16, 7.635, -3.239], [-8.638, 6.108, -3.239], [-6.478, 7.635, -3.239], [0.0, 6.108, -3.239], [-2.16, 1.527, -3.239], [-2.16, 9.162, -1.08], [-4.319, 4.581, -1.08], [-6.478, 9.162, -1.08], [-4.319, 10.689, -1.08], [-2.16, 3.054, -1.08], [0.0, 4.581, -1.08], [-4.319, 6.108, 1.08], [-2.16, 7.635, 1.08], [-8.638, 6.108, 1.08], [-6.478, 7.635, 1.08], [0.0, 6.108, 1.08], [-2.16, 1.527, 1.08], [-2.16, 9.162, 3.239], [-4.319, 4.581, 3.239], [-6.478, 9.162, 3.239], [-4.319, 10.689, 3.239], [-2.16, 3.054, 3.239], [0.0, 4.581, 3.239], [-4.319, 6.108, 5.399], [-2.16, 7.635, 5.399], [-8.638, 6.108, 5.399], [-6.478, 7.635, 5.399], [0.0, 6.108, 5.399], [-2.16, 1.527, 5.399], [-0.236, 4.503, 7.401], [-2.314, 9.136, 7.522], [2.145, 3.223, 7.606], [-4.19, 11.018, 7.724], [-4.283, 4.429, 7.71], [-2.262, 2.552, 7.759], [-5.873, 6.427, 8.897], [0.699, 5.961, 9.415], [-3.322, 7.7, 9.7], [-2.171, 5.01, 9.875], [-4.415, 10.31, 10.477], [0.728, 2.974, 10.232], [-1.765, 1.617, 10.53], [-0.938, 8.485, 11.15], [-6.239, 5.28, 11.393], [-6.175, 9.069, 12.269], [1.054, 5.439, 12.463], [-4.22, 7.042, 12.458], [-1.69, 5.899, 12.728], [-1.908, 2.994, 13.214], [-7.718, 6.972, 13.781], [-2.586, 9.811, 13.581], [2.287, 6.584, 14.782], [-5.473, 9.948, 14.851], [0.262, 3.365, 15.177], [-0.401, 7.904, 14.762], [-5.185, 7.08, 15.226], [-2.658, 5.311, 15.435], [-3.318, 8.02, 17.138], [0.53, 5.44, 17.101], [-5.845, 4.71, 16.512], [-1.831, 2.427, 16.869], [-0.371, 8.285, 19.112], [-4.698, 11.381, 17.994], [-2.397, 5.228, 19.328], [-6.872, 8.262, 17.681], [-4.023, 8.655, 20.252], [1.331, 4.763, 20.54], [-1.649, 11.533, 19.82], [2.969, 7.938, 20.118]]}, "structure_relaxed_in_r2scan": {"lattice_angstrom": [[4.319, 6.108, 0.0], [-8.638, 6.108, 0.0], [1.84, -0.135, 40.99]], "species": ["As", "Tb", "Tb", "As", "Tb", "In", "Tb", "Tb", "Tb", "In", "As", "As", "Tb", "Tb", "Tb", "In", "In", "Tb", "Tb", "In", "As", "As", "As", "Tb", "In", "As", "In", "As", "In", "In", "As", "As", "As", "In", "As", "In", "In", "In", "As", "In", "As", "In", "As", "In", "As", "In", "As", "In", "As", "In", "As", "In", "As", "In", "As", "In", "As", "In", "As", "In", "As", "In", "As", "In", "As", "In", "As", "In", "As", "In", "As", "In", "As", "As", "In", "In", "As", "As", "In", "Tb", "In", "As", "Tb", "Tb", "In", "In", "Tb", "As", "As", "Tb", "Tb", "As", "Tb", "Tb", "In", "As", "Tb", "As", "Tb", "As", "Tb", "Tb", "Tb", "Tb", "Tb", "Tb", "Tb", "Tb", "Tb", "Tb", "Tb", "Tb", "Tb"], "cartesian_positions_angstrom": [[2.469, 5.532, -20.09], [-0.316, 1.706, -19.098], [-5.681, 3.856, -18.933], [-2.641, 3.817, -18.844], [-2.937, 6.744, -18.339], [-6.098, 6.783, -18.433], [-5.474, 10.328, -17.494], [0.516, 7.7, -17.137], [-0.712, 3.888, -16.511], [-2.785, 9.07, -16.325], [-0.997, 0.892, -16.545], [1.707, 3.436, -15.127], [-7.102, 6.63, -15.401], [-1.748, 6.606, -14.576], [1.947, 6.202, -14.298], [-2.941, 3.522, -14.25], [-1.423, 9.99, -13.996], [-4.531, 9.186, -13.678], [0.075, 3.332, -12.69], [-4.22, 12.049, -12.313], [-6.416, 7.67, -11.999], [-2.33, 7.908, -12.016], [-2.137, 1.777, -11.924], [-4.312, 5.841, -12.076], [-0.087, 6.362, -11.93], [-4.288, 10.796, -9.85], [2.247, 3.089, -9.76], [0.016, 4.632, -9.809], [-2.202, 9.182, -9.667], [-2.17, 3.093, -9.615], [-4.336, 4.55, -9.612], [-6.487, 7.673, -7.584], [-2.172, 7.607, -7.549], [-4.289, 12.186, -7.599], [2.19, 7.602, -7.533], [0.007, 6.109, -7.561], [-4.347, 6.121, -7.526], [-2.16, 9.162, -5.399], [-4.319, 4.581, -5.399], [-6.478, 9.162, -5.399], [-4.319, 10.689, -5.399], [-2.16, 3.054, -5.399], [0.0, 4.581, -5.399], [-4.319, 6.108, -3.239], [-2.16, 7.635, -3.239], [-8.638, 6.108, -3.239], [-6.478, 7.635, -3.239], [0.0, 6.108, -3.239], [-2.16, 1.527, -3.239], [-2.16, 9.162, -1.08], [-4.319, 4.581, -1.08], [-6.478, 9.162, -1.08], [-4.319, 10.689, -1.08], [-2.16, 3.054, -1.08], [0.0, 4.581, -1.08], [-4.319, 6.108, 1.08], [-2.16, 7.635, 1.08], [-8.638, 6.108, 1.08], [-6.478, 7.635, 1.08], [0.0, 6.108, 1.08], [-2.16, 1.527, 1.08], [-2.16, 9.162, 3.239], [-4.319, 4.581, 3.239], [-6.478, 9.162, 3.239], [-4.319, 10.689, 3.239], [-2.16, 3.054, 3.239], [0.0, 4.581, 3.239], [-4.319, 6.108, 5.399], [-2.16, 7.635, 5.399], [-8.638, 6.108, 5.399], [-6.478, 7.635, 5.399], [0.0, 6.108, 5.399], [-2.16, 1.527, 5.399], [-0.24, 4.503, 7.394], [-2.311, 9.158, 7.549], [2.142, 3.271, 7.668], [-4.182, 11.053, 7.725], [-4.285, 4.434, 7.644], [-2.264, 2.564, 7.778], [-5.903, 6.432, 8.838], [0.665, 5.845, 9.513], [-3.324, 7.718, 9.68], [-2.225, 5.027, 9.892], [-4.387, 10.312, 10.504], [0.7, 2.88, 10.295], [-1.862, 1.603, 10.537], [-0.874, 8.431, 11.153], [-6.114, 5.217, 11.288], [-6.151, 9.049, 12.26], [1.032, 5.364, 12.582], [-4.235, 7.02, 12.49], [-1.709, 5.907, 12.761], [-1.941, 2.97, 13.216], [-7.724, 7.002, 13.756], [-2.518, 9.861, 13.505], [2.334, 6.556, 14.83], [-5.332, 9.925, 14.84], [0.309, 3.407, 15.095], [-0.405, 7.919, 14.807], [-5.255, 7.047, 15.25], [-2.778, 5.279, 15.466], [-3.331, 7.98, 17.176], [0.583, 5.425, 17.135], [-5.978, 4.635, 16.473], [-1.824, 2.474, 16.808], [-0.344, 8.184, 19.083], [-4.667, 11.37, 17.916], [-2.351, 5.195, 19.309], [-6.832, 8.245, 17.669], [-3.877, 8.639, 20.31], [1.413, 4.858, 20.619], [-1.539, 11.542, 19.734], [3.1, 7.941, 19.973]]}}, {"contact_face": "(10-11)", "contact_strains_percent": [-5.4, -5.4], "area_angstrom2": 105.5, "formula": "As55In49Tb44", "electron_barrier_eV": -0.45, "hole_barrier_eV": 0.7, "interface_energy_J_per_m2": -3.54, "rough_electron_barriers_at_the_semiconductors_upper_and_lower_faces_from_the_field_in_its_middle_eV": [-0.82, -0.08], "depth_of_the_deepest_atom_whose_bonding_differs_from_the_bulks_angstrom": 4.4, "k_mesh": [4, 4, 1], "largest_force_eV_per_angstrom": 0.084, "relaxation_settled": true, "thickest_mixed_layer_angstrom": 7.9, "contact_atoms": 44, "contact_atoms_over_3.6_angstrom_from_the_semiconductors": 1, "structure_from_the_learned_potential": {"lattice_angstrom": [[8.638, 6.108, 0.0], [-8.638, 6.108, 0.0], [4.714, -2.909, 39.663]], "species": ["As", "As", "Tb", "Tb", "Tb", "Tb", "As", "As", "As", "As", "As", "In", "Tb", "As", "Tb", "Tb", "Tb", "Tb", "Tb", "In", "As", "Tb", "As", "Tb", "In", "In", "In", "Tb", "In", "In", "As", "In", "As", "As", "In", "As", "In", "As", "As", "As", "In", "In", "In", "In", "As", "In", "As", "In", "As", "In", "As", "In", "As", "In", "As", "In", "As", "In", "As", "In", "As", "In", "As", "In", "As", "In", "As", "In", "As", "In", "As", "In", "As", "In", "As", "In", "As", "In", "As", "In", "As", "In", "As", "In", "As", "In", "As", "In", "As", "In", "As", "In", "As", "In", "As", "In", "As", "As", "In", "As", "In", "Tb", "In", "In", "As", "In", "As", "In", "Tb", "Tb", "In", "Tb", "Tb", "Tb", "Tb", "As", "As", "Tb", "As", "Tb", "As", "In", "As", "Tb", "Tb", "Tb", "Tb", "Tb", "Tb", "Tb", "As", "As", "In", "Tb", "Tb", "Tb", "Tb", "Tb", "Tb", "Tb", "Tb", "Tb", "Tb", "Tb", "Tb", "Tb", "Tb", "Tb"], "cartesian_positions_angstrom": [[-1.018, 9.519, -19.286], [3.499, 3.344, -18.82], [1.676, 8.776, -18.138], [1.232, 2.37, -16.815], [-2.916, 8.96, -16.982], [-3.592, 3.466, -16.913], [-0.115, 7.933, -16.135], [3.373, 6.992, -16.489], [-1.441, 1.212, -16.853], [-6.459, 4.958, -16.579], [-3.039, 6.263, -16.383], [-0.476, 4.928, -15.646], [-0.41, 10.936, -15.389], [-3.103, 10.105, -14.412], [-5.159, 6.504, -14.614], [2.34, 8.752, -14.458], [5.512, 6.978, -14.61], [2.743, 4.724, -14.56], [-1.549, 7.561, -13.72], [-3.095, 4.019, -13.733], [0.405, 10.006, -12.952], [-0.176, 3.968, -12.386], [1.458, 2.189, -13.937], [-2.129, 10.872, -11.816], [0.786, 6.97, -11.617], [-4.091, 6.339, -11.737], [3.719, 6.652, -11.849], [-7.521, 6.392, -11.716], [6.533, 7.82, -11.911], [2.083, 9.004, -9.788], [0.165, 4.803, -9.732], [-2.112, 3.274, -9.582], [-4.429, 4.63, -9.726], [-0.073, 10.699, -9.717], [2.179, 2.866, -9.995], [4.292, 4.6, -9.977], [-2.108, 8.429, -10.008], [2.122, 1.59, -7.608], [-2.16, 1.556, -7.571], [2.231, 7.635, -7.533], [0.053, 6.173, -7.47], [-4.431, 6.103, -7.521], [8.626, 6.108, -7.552], [4.356, 6.029, -7.658], [-2.197, 7.552, -7.539], [-2.16, 9.162, -5.399], [-4.319, 4.581, -5.399], [2.16, 3.054, -5.399], [0.0, 10.689, -5.399], [2.16, 9.162, -5.399], [0.0, 4.581, -5.399], [-2.16, 3.054, -5.399], [4.319, 4.581, -5.399], [-8.638, 6.108, -3.239], [-2.16, 7.635, -3.239], [4.319, 6.108, -3.239], [2.16, 1.527, -3.239], [-4.319, 6.108, -3.239], [2.16, 7.635, -3.239], [0.0, 6.108, -3.239], [-2.16, 1.527, -3.239], [2.16, 3.054, -1.08], [0.0, 10.689, -1.08], [-2.16, 3.054, -1.08], [4.319, 4.581, -1.08], [-2.16, 9.162, -1.08], [-4.319, 4.581, -1.08], [2.16, 9.162, -1.08], [0.0, 4.581, -1.08], [4.319, 6.108, 1.08], [-6.478, 7.635, 1.08], [0.0, 6.108, 1.08], [-2.16, 1.527, 1.08], [-8.638, 6.108, 1.08], [-2.16, 7.635, 1.08], [-4.319, 6.108, 1.08], [2.16, 7.635, 1.08], [-2.16, 3.054, 3.239], [4.319, 4.581, 3.239], [2.16, 9.162, 3.239], [0.0, 4.581, 3.239], [2.16, 3.054, 3.239], [0.0, 10.689, 3.239], [-2.16, 9.162, 3.239], [-4.319, 4.581, 3.239], [0.0, 6.108, 5.399], [-2.16, 1.527, 5.399], [-4.319, 6.108, 5.399], [2.16, 7.635, 5.399], [4.319, 6.108, 5.399], [-6.478, 7.635, 5.399], [0.0, 0.0, 5.399], [-2.16, 7.635, 5.399], [-2.135, 3.406, 7.471], [4.351, 4.504, 7.521], [2.137, 9.074, 7.5], [0.014, 10.678, 7.553], [-4.422, 4.771, 7.682], [2.22, 2.802, 7.693], [0.109, 4.78, 7.756], [-2.34, 8.696, 7.866], [6.44, 6.104, 8.399], [-7.717, 6.542, 9.429], [-4.751, 6.969, 9.601], [2.246, 7.377, 9.667], [-0.585, 6.96, 9.801], [-2.439, 2.522, 10.156], [3.61, 4.977, 10.29], [0.276, 3.467, 10.298], [-5.025, 3.716, 10.263], [0.025, 10.128, 10.519], [-2.847, 8.836, 11.289], [6.78, 6.374, 11.797], [-6.462, 6.162, 12.465], [1.562, 7.725, 12.4], [-0.102, 5.477, 12.915], [0.206, 2.027, 12.864], [-2.225, 3.604, 12.95], [4.212, 5.976, 12.977], [2.379, 3.82, 13.31], [-5.186, 3.708, 13.258], [-0.589, 10.135, 13.297], [-4.17, 7.808, 13.769], [-1.386, 7.446, 14.646], [3.978, 7.486, 15.312], [5.57, 4.245, 14.936], [-0.618, 0.872, 15.305], [-4.203, 5.324, 15.426], [-0.092, 4.715, 15.864], [1.344, 10.106, 15.452], [-2.428, 3.137, 15.777], [1.175, 7.468, 16.324], [2.936, 4.391, 16.417], [3.06, 9.24, 18.132], [-0.792, 8.503, 18.144], [-1.978, 1.968, 18.273], [1.405, 2.436, 18.177], [-4.038, 7.989, 17.538], [-5.258, 5.978, 20.234], [0.253, 11.621, 18.856], [-2.253, 5.304, 18.816], [1.498, 5.863, 18.826], [5.255, 5.066, 18.375], [-3.731, 2.951, 20.994], [1.268, 9.189, 21.173], [-0.214, 3.482, 21.058], [3.342, 3.548, 20.939], [-2.306, 8.558, 21.384]]}, "structure_relaxed_in_r2scan": {"lattice_angstrom": [[8.638, 6.108, 0.0], [-8.638, 6.108, 0.0], [4.882, -2.981, 39.587]], "species": ["As", "As", "Tb", "Tb", "Tb", "Tb", "As", "As", "As", "As", "As", "In", "Tb", "As", "Tb", "Tb", "Tb", "Tb", "Tb", "In", "As", "Tb", "As", "Tb", "In", "In", "In", "Tb", "In", "In", "As", "In", "As", "As", "In", "As", "In", "As", "As", "As", "In", "In", "In", "In", "As", "In", "As", "In", "As", "In", "As", "In", "As", "In", "As", "In", "As", "In", "As", "In", "As", "In", "As", "In", "As", "In", "As", "In", "As", "In", "As", "In", "As", "In", "As", "In", "As", "In", "As", "In", "As", "In", "As", "In", "As", "In", "As", "In", "As", "In", "As", "In", "As", "In", "As", "In", "As", "As", "In", "As", "In", "Tb", "In", "In", "As", "In", "As", "In", "Tb", "Tb", "In", "Tb", "Tb", "Tb", "Tb", "As", "As", "Tb", "As", "Tb", "As", "In", "As", "Tb", "Tb", "Tb", "Tb", "Tb", "Tb", "Tb", "As", "As", "In", "Tb", "Tb", "Tb", "Tb", "Tb", "Tb", "Tb", "Tb", "Tb", "Tb", "Tb", "Tb", "Tb", "Tb", "Tb"], "cartesian_positions_angstrom": [[-1.044, 9.607, -19.363], [3.448, 3.435, -18.676], [1.773, 8.788, -18.148], [1.201, 2.427, -16.78], [-2.847, 9.019, -16.995], [-3.545, 3.502, -16.855], [-0.092, 8.001, -16.173], [3.356, 7.016, -16.407], [-1.436, 1.212, -16.821], [-6.38, 4.986, -16.55], [-2.961, 6.32, -16.411], [-0.487, 4.943, -15.627], [-0.353, 10.886, -15.384], [-3.129, 10.117, -14.386], [-5.072, 6.585, -14.622], [2.402, 8.818, -14.362], [5.536, 6.968, -14.586], [2.7, 4.797, -14.476], [-1.506, 7.594, -13.662], [-3.136, 3.976, -13.671], [0.323, 9.929, -12.908], [-0.206, 3.896, -12.333], [1.522, 2.231, -13.896], [-2.191, 10.822, -11.69], [0.79, 6.939, -11.568], [-4.113, 6.167, -11.784], [3.687, 6.648, -11.832], [-7.435, 6.307, -11.755], [6.483, 7.774, -11.847], [2.042, 9.048, -9.8], [0.105, 4.8, -9.683], [-2.112, 3.234, -9.533], [-4.413, 4.576, -9.669], [-0.087, 10.74, -9.716], [2.063, 2.835, -9.998], [4.154, 4.606, -9.992], [-1.89, 8.066, -10.256], [2.137, 1.6, -7.578], [-2.179, 1.513, -7.528], [2.202, 7.65, -7.531], [0.009, 6.202, -7.451], [-4.392, 6.13, -7.533], [8.649, 6.123, -7.553], [4.301, 6.015, -7.691], [-2.197, 7.623, -7.623], [-2.16, 9.162, -5.399], [-4.319, 4.581, -5.399], [2.16, 3.054, -5.399], [0.0, 10.689, -5.399], [2.16, 9.162, -5.399], [0.0, 4.581, -5.399], [-2.16, 3.054, -5.399], [4.319, 4.581, -5.399], [-8.638, 6.108, -3.239], [-2.16, 7.635, -3.239], [4.319, 6.108, -3.239], [2.16, 1.527, -3.239], [-4.319, 6.108, -3.239], [2.16, 7.635, -3.239], [0.0, 6.108, -3.239], [-2.16, 1.527, -3.239], [2.16, 3.054, -1.08], [0.0, 10.689, -1.08], [-2.16, 3.054, -1.08], [4.319, 4.581, -1.08], [-2.16, 9.162, -1.08], [-4.319, 4.581, -1.08], [2.16, 9.162, -1.08], [0.0, 4.581, -1.08], [4.319, 6.108, 1.08], [-6.478, 7.635, 1.08], [0.0, 6.108, 1.08], [-2.16, 1.527, 1.08], [-8.638, 6.108, 1.08], [-2.16, 7.635, 1.08], [-4.319, 6.108, 1.08], [2.16, 7.635, 1.08], [-2.16, 3.054, 3.239], [4.319, 4.581, 3.239], [2.16, 9.162, 3.239], [0.0, 4.581, 3.239], [2.16, 3.054, 3.239], [0.0, 10.689, 3.239], [-2.16, 9.162, 3.239], [-4.319, 4.581, 3.239], [0.0, 6.108, 5.399], [-2.16, 1.527, 5.399], [-4.319, 6.108, 5.399], [2.16, 7.635, 5.399], [4.319, 6.108, 5.399], [-6.478, 7.635, 5.399], [0.0, 0.0, 5.399], [-2.16, 7.635, 5.399], [-2.17, 3.334, 7.522], [4.234, 4.56, 7.489], [2.069, 9.133, 7.467], [-0.083, 10.662, 7.483], [-4.465, 4.746, 7.688], [2.254, 2.716, 7.746], [-0.002, 4.827, 7.837], [-2.473, 8.683, 7.917], [6.35, 5.954, 8.555], [-7.82, 6.252, 9.521], [-4.842, 6.857, 9.633], [1.943, 7.579, 9.684], [-1.025, 6.673, 9.873], [-2.395, 2.41, 10.174], [3.538, 4.981, 10.343], [0.398, 3.176, 10.228], [-4.951, 3.635, 10.293], [-0.155, 9.84, 10.51], [-3.022, 8.769, 11.291], [6.662, 6.276, 11.943], [-6.462, 6.097, 12.461], [1.695, 7.557, 12.476], [-0.055, 5.467, 13.126], [0.146, 1.897, 12.882], [-2.137, 3.638, 12.983], [4.055, 5.808, 12.983], [2.247, 3.666, 13.521], [-5.164, 3.658, 13.322], [-0.473, 9.995, 13.276], [-4.219, 7.751, 13.89], [-1.386, 7.425, 14.741], [4.094, 7.511, 15.241], [5.642, 4.213, 14.884], [-0.707, 0.899, 15.409], [-4.29, 5.341, 15.592], [-0.061, 4.745, 16.003], [1.317, 10.085, 15.603], [-2.453, 3.26, 15.857], [1.253, 7.438, 16.37], [3.051, 4.586, 16.488], [3.433, 9.035, 18.108], [-0.75, 8.619, 18.148], [-1.601, 2.16, 18.353], [1.648, 2.33, 17.884], [-3.917, 8.079, 17.491], [-5.081, 5.944, 20.116], [0.487, 11.71, 18.902], [-2.128, 5.411, 18.862], [1.543, 5.831, 18.852], [5.518, 5.321, 18.191], [-3.56, 2.903, 20.94], [1.387, 9.236, 21.108], [0.031, 3.468, 20.993], [3.502, 3.584, 20.735], [-2.218, 8.573, 21.371]]}}, {"contact_face": "(0001)", "contact_strains_percent": [-3.5, -5.4], "area_angstrom2": 105.5, "formula": "As54In48Tb62", "electron_barrier_eV": -0.5, "hole_barrier_eV": 0.75, "interface_energy_J_per_m2": -3.33, "rough_electron_barriers_at_the_semiconductors_upper_and_lower_faces_from_the_field_in_its_middle_eV": [-0.6, -0.39], "depth_of_the_deepest_atom_whose_bonding_differs_from_the_bulks_angstrom": 4.7, "k_mesh": [4, 2, 1], "largest_force_eV_per_angstrom": 0.088, "relaxation_settled": true, "thickest_mixed_layer_angstrom": 7.5, "contact_atoms": 62, "contact_atoms_over_3.6_angstrom_from_the_semiconductors": 16, "structure_from_the_learned_potential": {"lattice_angstrom": [[0.0, 6.108, 0.0], [-17.276, 0.0, 0.0], [-2.756, -1.435, 44.708]], "species": ["As", "As", "Tb", "Tb", "Tb", "Tb", "Tb", "Tb", "Tb", "Tb", "As", "In", "As", "Tb", "Tb", "As", "Tb", "Tb", "Tb", "Tb", "Tb", "As", "In", "As", "Tb", "As", "In", "Tb", "As", "Tb", "Tb", "Tb", "As", "In", "In", "In", "As", "As", "In", "As", "In", "As", "In", "In", "As", "In", "As", "In", "As", "In", "As", "In", "In", "As", "In", "As", "In", "As", "In", "As", "In", "As", "In", "As", "In", "As", "In", "As", "In", "As", "In", "As", "In", "As", "In", "As", "In", "As", "In", "As", "In", "As", "In", "As", "In", "As", "In", "As", "In", "As", "In", "As", "In", "As", "In", "As", "In", "As", "In", "As", "In", "In", "In", "As", "As", "As", "In", "As", "Tb", "In", "As", "Tb", "In", "In", "In", "Tb", "As", "Tb", "As", "Tb", "In", "Tb", "In", "Tb", "Tb", "Tb", "Tb", "Tb", "Tb", "As", "As", "As", "As", "As", "Tb", "Tb", "Tb", "Tb", "Tb", "Tb", "Tb", "Tb", "Tb", "Tb", "Tb", "Tb", "Tb", "Tb", "Tb", "Tb", "Tb", "Tb", "Tb", "Tb", "Tb", "Tb", "Tb", "Tb", "Tb", "Tb", "Tb", "Tb", "Tb", "Tb"], "cartesian_positions_angstrom": [[-5.982, 4.496, -19.897], [-3.318, 1.282, -19.836], [-0.58, 1.908, -19.348], [-12.504, 4.803, -19.301], [-8.828, 4.543, -19.405], [-16.116, 4.893, -19.068], [-3.162, 4.293, -19.314], [-6.208, 1.317, -19.166], [-14.474, 1.792, -19.006], [-10.836, 1.591, -18.85], [-17.223, 0.556, -16.915], [-8.472, 0.483, -17.021], [-13.019, 0.495, -16.853], [-5.835, 4.558, -16.948], [-2.973, 0.95, -16.878], [-3.092, 3.934, -16.534], [-13.062, 3.53, -16.252], [-0.275, 3.56, -16.14], [-9.026, 3.466, -16.122], [-15.215, 0.48, -14.879], [-10.93, 0.527, -14.8], [-15.227, 3.49, -14.476], [-3.92, 0.723, -14.076], [-11.122, 3.674, -14.277], [-6.964, 0.794, -14.224], [-6.751, 3.805, -14.322], [-1.039, 0.259, -13.738], [-3.881, 3.801, -13.786], [-9.16, 0.779, -12.592], [-17.197, 3.392, -12.358], [-13.261, 3.916, -12.415], [-8.926, 3.851, -12.445], [-2.414, 2.09, -11.972], [-15.674, 0.389, -11.709], [-12.016, 0.858, -11.767], [-4.952, 0.772, -11.365], [-4.443, 4.741, -9.762], [-17.138, 4.777, -9.846], [-15.116, 2.924, -9.83], [-12.911, 4.783, -9.809], [-10.943, 2.854, -9.78], [-8.626, 4.318, -9.759], [-6.371, 2.816, -9.778], [-2.192, 3.352, -9.61], [-2.154, 1.589, -7.61], [-8.629, 5.993, -7.624], [-15.083, 1.57, -7.577], [-4.333, 6.137, -7.514], [-10.777, 1.472, -7.558], [-17.254, 0.059, -7.53], [-6.506, 1.478, -7.515], [-12.95, 6.126, -7.509], [-10.797, 3.054, -5.399], [-12.957, 4.581, -5.399], [-6.478, 3.054, -5.399], [-8.638, 4.581, -5.399], [-2.16, 3.054, -5.399], [-4.319, 4.581, -5.399], [-15.116, 3.054, -5.399], [0.0, 4.581, -5.399], [-8.638, 0.0, -3.239], [-10.797, 1.527, -3.239], [-4.319, 0.0, -3.239], [-6.478, 1.527, -3.239], [0.0, 0.0, -3.239], [-2.16, 1.527, -3.239], [-12.957, 0.0, -3.239], [-15.116, 1.527, -3.239], [-6.478, 3.054, -1.08], [-8.638, 4.581, -1.08], [-2.16, 3.054, -1.08], [-4.319, 4.581, -1.08], [-15.116, 3.054, -1.08], [0.0, 4.581, -1.08], [-10.797, 3.054, -1.08], [-12.957, 4.581, -1.08], [-4.319, 0.0, 1.08], [-6.478, 1.527, 1.08], [0.0, 0.0, 1.08], [-2.16, 1.527, 1.08], [-12.957, 0.0, 1.08], [-15.116, 1.527, 1.08], [-8.638, 0.0, 1.08], [-10.797, 1.527, 1.08], [-2.16, 3.054, 3.239], [-4.319, 4.581, 3.239], [-15.116, 3.054, 3.239], [0.0, 4.581, 3.239], [-10.797, 3.054, 3.239], [-12.957, 4.581, 3.239], [-6.478, 3.054, 3.239], [-8.638, 4.581, 3.239], [0.0, 0.0, 5.399], [-2.16, 1.527, 5.399], [-12.957, 0.0, 5.399], [-15.116, 1.527, 5.399], [-8.638, 0.0, 5.399], [-10.797, 1.527, 5.399], [-4.319, 0.0, 5.399], [-6.478, 1.527, 5.399], [-6.665, 3.334, 7.131], [-1.851, 3.134, 7.582], [-15.174, 3.12, 7.549], [-12.942, 4.651, 7.64], [-4.307, 4.526, 7.688], [-8.761, 4.756, 7.734], [-10.721, 2.919, 7.737], [-17.211, 4.862, 7.798], [-3.958, 1.113, 8.717], [-13.794, 0.8, 8.779], [-6.735, 1.55, 9.138], [-6.228, 4.279, 10.078], [-8.956, 6.154, 10.153], [-1.035, 2.227, 10.279], [-11.371, 1.993, 10.42], [-0.689, 5.344, 10.86], [-15.054, 5.457, 10.817], [-12.199, 5.099, 10.854], [-3.7, 5.868, 11.12], [-15.02, 2.49, 11.046], [-3.555, 3.08, 11.606], [-6.173, 1.069, 11.736], [-8.957, 2.915, 12.475], [-9.223, 5.942, 13.249], [-0.591, 2.591, 13.412], [-12.065, 2.508, 13.456], [-14.967, 5.604, 13.553], [-3.407, 5.864, 13.866], [-6.199, 3.396, 13.906], [-0.555, 5.719, 13.93], [-12.043, 5.475, 13.95], [-14.963, 2.597, 13.937], [-3.34, 2.705, 14.522], [-6.462, 0.204, 14.441], [-10.283, 4.26, 16.238], [-17.13, 4.335, 16.498], [-1.644, 1.24, 16.578], [-13.605, 4.158, 16.436], [-8.418, 1.475, 16.334], [-11.907, 1.069, 16.538], [-15.472, 1.272, 16.537], [-4.997, 1.39, 16.711], [-3.36, 4.343, 16.948], [-6.844, 4.602, 16.849], [-6.831, 2.348, 19.516], [-5.085, 5.381, 19.706], [-10.243, 2.35, 19.422], [-8.628, 5.461, 19.443], [-13.704, 2.254, 19.476], [-11.993, 5.307, 19.407], [-17.111, 2.309, 19.531], [-15.402, 5.335, 19.503], [-3.269, 2.327, 19.616], [-1.542, 5.368, 19.642], [-6.943, 4.418, 22.486], [-5.029, 1.321, 22.374], [-10.266, 4.342, 22.38], [-8.52, 1.36, 22.424], [-13.66, 4.256, 22.515], [-11.981, 1.183, 22.417], [-17.151, 4.327, 22.638], [-15.382, 1.215, 22.631], [-3.443, 4.287, 22.706], [-1.545, 1.3, 22.541]]}, "structure_relaxed_in_r2scan": {"lattice_angstrom": [[0.0, 6.108, 0.0], [-17.276, 0.0, 0.0], [-2.753, -1.406, 44.665]], "species": ["As", "As", "Tb", "Tb", "Tb", "Tb", "Tb", "Tb", "Tb", "Tb", "As", "In", "As", "Tb", "Tb", "As", "Tb", "Tb", "Tb", "Tb", "Tb", "As", "In", "As", "Tb", "As", "In", "Tb", "As", "Tb", "Tb", "Tb", "As", "In", "In", "In", "As", "As", "In", "As", "In", "As", "In", "In", "As", "In", "As", "In", "As", "In", "As", "In", "In", "As", "In", "As", "In", "As", "In", "As", "In", "As", "In", "As", "In", "As", "In", "As", "In", "As", "In", "As", "In", "As", "In", "As", "In", "As", "In", "As", "In", "As", "In", "As", "In", "As", "In", "As", "In", "As", "In", "As", "In", "As", "In", "As", "In", "As", "In", "As", "In", "In", "In", "As", "As", "As", "In", "As", "Tb", "In", "As", "Tb", "In", "In", "In", "Tb", "As", "Tb", "As", "Tb", "In", "Tb", "In", "Tb", "Tb", "Tb", "Tb", "Tb", "Tb", "As", "As", "As", "As", "As", "Tb", "Tb", "Tb", "Tb", "Tb", "Tb", "Tb", "Tb", "Tb", "Tb", "Tb", "Tb", "Tb", "Tb", "Tb", "Tb", "Tb", "Tb", "Tb", "Tb", "Tb", "Tb", "Tb", "Tb", "Tb", "Tb", "Tb", "Tb", "Tb", "Tb"], "cartesian_positions_angstrom": [[-5.987, 4.465, -19.871], [-3.318, 1.259, -19.825], [-0.569, 1.875, -19.341], [-12.526, 4.734, -19.352], [-8.87, 4.508, -19.41], [-16.07, 4.885, -19.019], [-3.157, 4.266, -19.358], [-6.184, 1.314, -19.174], [-14.486, 1.78, -19.064], [-10.913, 1.549, -18.801], [-17.237, 0.552, -16.872], [-8.453, 0.535, -17.054], [-13.023, 0.534, -16.803], [-5.84, 4.557, -16.932], [-2.996, 0.865, -16.863], [-3.082, 3.853, -16.585], [-13.063, 3.526, -16.307], [-0.252, 3.521, -16.13], [-9.051, 3.522, -16.135], [-15.216, 0.441, -14.865], [-10.934, 0.549, -14.778], [-15.192, 3.465, -14.459], [-3.937, 0.712, -14.06], [-11.138, 3.71, -14.3], [-6.923, 0.826, -14.289], [-6.766, 3.841, -14.287], [-1.03, 0.19, -13.776], [-3.821, 3.791, -13.804], [-9.075, 0.843, -12.574], [-17.218, 3.338, -12.395], [-13.234, 4.009, -12.408], [-8.968, 3.887, -12.459], [-2.388, 2.04, -11.933], [-15.664, 0.372, -11.656], [-11.866, 0.844, -11.714], [-4.992, 0.839, -11.389], [-4.451, 4.783, -9.787], [-17.15, 4.767, -9.865], [-15.115, 2.905, -9.871], [-12.924, 4.798, -9.771], [-10.941, 2.894, -9.786], [-8.624, 4.348, -9.746], [-6.364, 2.852, -9.776], [-2.212, 3.368, -9.63], [-2.156, 1.602, -7.601], [-8.635, 6.002, -7.642], [-15.107, 1.578, -7.573], [-4.336, 6.14, -7.538], [-10.787, 1.491, -7.549], [-17.264, 0.046, -7.559], [-6.513, 1.494, -7.499], [-12.968, 6.143, -7.509], [-10.797, 3.054, -5.399], [-12.957, 4.581, -5.399], [-6.478, 3.054, -5.399], [-8.638, 4.581, -5.399], [-2.16, 3.054, -5.399], [-4.319, 4.581, -5.399], [-15.116, 3.054, -5.399], [0.0, 4.581, -5.399], [-8.638, 0.0, -3.239], [-10.797, 1.527, -3.239], [-4.319, 0.0, -3.239], [-6.478, 1.527, -3.239], [0.0, 0.0, -3.239], [-2.16, 1.527, -3.239], [-12.957, 0.0, -3.239], [-15.116, 1.527, -3.239], [-6.478, 3.054, -1.08], [-8.638, 4.581, -1.08], [-2.16, 3.054, -1.08], [-4.319, 4.581, -1.08], [-15.116, 3.054, -1.08], [0.0, 4.581, -1.08], [-10.797, 3.054, -1.08], [-12.957, 4.581, -1.08], [-4.319, 0.0, 1.08], [-6.478, 1.527, 1.08], [0.0, 0.0, 1.08], [-2.16, 1.527, 1.08], [-12.957, 0.0, 1.08], [-15.116, 1.527, 1.08], [-8.638, 0.0, 1.08], [-10.797, 1.527, 1.08], [-2.16, 3.054, 3.239], [-4.319, 4.581, 3.239], [-15.116, 3.054, 3.239], [0.0, 4.581, 3.239], [-10.797, 3.054, 3.239], [-12.957, 4.581, 3.239], [-6.478, 3.054, 3.239], [-8.638, 4.581, 3.239], [0.0, 0.0, 5.399], [-2.16, 1.527, 5.399], [-12.957, 0.0, 5.399], [-15.116, 1.527, 5.399], [-8.638, 0.0, 5.399], [-10.797, 1.527, 5.399], [-4.319, 0.0, 5.399], [-6.478, 1.527, 5.399], [-6.632, 3.328, 7.148], [-1.822, 3.164, 7.608], [-15.168, 3.092, 7.59], [-12.937, 4.636, 7.619], [-4.285, 4.546, 7.664], [-8.731, 4.768, 7.725], [-10.734, 2.949, 7.773], [-17.171, 4.883, 7.747], [-3.932, 1.095, 8.778], [-13.718, 0.804, 8.804], [-6.721, 1.543, 9.135], [-6.148, 4.24, 10.115], [-8.959, 6.132, 10.168], [-1.015, 2.244, 10.305], [-11.41, 1.989, 10.442], [-0.686, 5.381, 10.874], [-15.047, 5.46, 10.86], [-12.185, 5.094, 10.924], [-3.753, 5.75, 11.179], [-15.086, 2.456, 11.024], [-3.579, 2.903, 11.584], [-6.255, 1.056, 11.768], [-8.988, 2.941, 12.442], [-9.273, 5.96, 13.261], [-0.632, 2.645, 13.415], [-12.113, 2.493, 13.486], [-14.984, 5.654, 13.587], [-3.44, 5.808, 13.9], [-6.239, 3.403, 13.952], [-0.578, 5.762, 13.919], [-12.096, 5.467, 13.984], [-15.009, 2.64, 13.945], [-3.365, 2.711, 14.48], [-6.45, 0.196, 14.465], [-10.265, 4.207, 16.203], [-17.134, 4.347, 16.542], [-1.621, 1.222, 16.559], [-13.599, 4.151, 16.464], [-8.39, 1.453, 16.341], [-11.881, 1.046, 16.544], [-15.447, 1.285, 16.584], [-4.996, 1.377, 16.74], [-3.325, 4.344, 16.947], [-6.844, 4.543, 16.9], [-6.808, 2.335, 19.56], [-5.079, 5.359, 19.696], [-10.232, 2.371, 19.42], [-8.665, 5.495, 19.449], [-13.714, 2.259, 19.482], [-12.007, 5.277, 19.386], [-17.11, 2.354, 19.565], [-15.396, 5.367, 19.497], [-3.24, 2.314, 19.601], [-1.536, 5.393, 19.674], [-6.927, 4.393, 22.428], [-4.985, 1.291, 22.345], [-10.262, 4.298, 22.307], [-8.52, 1.324, 22.363], [-13.651, 4.233, 22.44], [-11.983, 1.135, 22.343], [-17.146, 4.352, 22.619], [-15.38, 1.246, 22.603], [-3.426, 4.303, 22.676], [-1.545, 1.338, 22.506]]}}], "notes_on_the_results": {"notes": ["in cells 1, 2 and 3 the two interfaces together are rich in the semiconductor's anions, as the search could choose among a face's endings and add atoms; a real contact with fewer to draw on could have another barrier", "the chemical potentials given are in the middle of the range that the two crystals allow; the search could add or remove atoms at those, as if from a reservoir, and the interface energy includes what that gained; had the two crystals been their only source, with pure elements left over, the same cells would give about −3.2 J/m², or less if those elements reacted in turn", "at electron barriers under 0.11 eV the Fermi level is inside r²SCAN's own conduction band, whose electrons may hold the barrier up", "in all of its cells the two crystals have mixed, so the interface isn't abrupt: the barrier there is that of the mixed layer found, and not of the contact's own crystal and face, and the interface energy includes the heat of that reaction, as far as this thin cell and short search let it go", "in cell 1 the thin contact has sheared, changed its structure or lost its order, as most atoms in its middle have left its crystal's sites, and the interface energy includes what that gained"]}, "run_times": ["structure search with the learned potential PET-MAD, 3 runs (113 to 164 atoms): 543 to 846 s each on 16 vCPUs (AMD EPYC, Intel Xeon).", "r²SCAN relaxation in our DFT code, 2 runs (113 to 148 atoms): 207 to 500 s each on 16 vCPUs (AMD EPYC).", "r²SCAN single point in our DFT code (113 atoms): 870 s on 16 vCPUs (AMD EPYC).", "r²SCAN single point in our DFT code, 2 runs (148 to 164 atoms): 156 to 292 s each on 60 vCPUs (AMD EPYC).", "r²SCAN relaxation in our DFT code (164 atoms): 113 s on 60 vCPUs (AMD EPYC)."]}